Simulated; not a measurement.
{"formula": "HfZr3O8", "space_group": "I-42m", "property": "elastic stiffness", "method": {"name": "r²SCAN, from the stresses under strains of about 1% with the atoms relaxed, at 0 K", "program": "dft", "known_error": "In our tests of r²SCAN on semiconductors and insulators without moments, the bulk modulus was typically 6% from the measured one (167 crystals), and the shear modulus 4%, mostly too high (57)."}, "notes": ["The constants are the independent ones, in Voigt's notation, with x along a and y in the plane of a and b.", "The first three moduli are a polycrystal's, as Hill's means of Reuss's and Voigt's bounds, and they give the sound speeds and the Debye temperature. The hydrostatic bulk modulus is a single crystal's, in the limit of zero pressure. The minimum conductivity is Cahill's estimate of what vibrations alone would carry in the same solid fully disordered, at high temperature, and isn't the crystal's.", "An elastically stable crystal can still have unstable vibrations.", "The values leave out spin–orbit coupling.", "The remaining notes are on the crystal's structure and ground state.", "The gap in r²SCAN is typically 20 to 30% too narrow, by our tests."], "caution": "Some of these results are doubtful; see the notes after them.", "structure": {"cell": {"a": 5.084, "c": 10.444}, "sites": [["Hf", "2a", 0, 0, 0], ["Zr", "2b", 0, 0, 0.5], ["Zr", "4d", 0, 0.5, 0.25], ["O", "8i", 0.2487, 0.2487, 0.098], ["O", "8i", 0.2501, 0.2501, 0.8487]], "relaxed_in": "r²SCAN", "starting_structure": "an ordered model of a disordered alloy, made by putting other elements into a structure from the Materials Project or the Crystallography Open Database and relaxing it with the learned potential PET-OMat"}, "values": {"bulk_modulus_GPa": 190, "shear_modulus_GPa": 66.9, "young_modulus_GPa": 180, "poisson_ratio": 0.34, "elastically_stable": true, "elastic_constants_GPa": {"C11": 478, "C12": 132, "C13": 64.0, "C33": 300, "C44": 23.1, "C66": 70.1}, "density_g_per_cm3": 7.14, "hydrostatic_bulk_modulus_GPa": 183, "bulk_modulus_bounds_GPa": [183, 197], "shear_modulus_bounds_GPa": [44.2, 89.7], "universal_anisotropy_index": 5.2, "bulk_over_shear_modulus": 2.84, "young_moduli_along_x_y_z_GPa": [434, 434, 287], "linear_compressibilities_along_x_y_z_per_TPa": [1.35, 1.35, 2.76], "longitudinal_sound_speed_km_per_s": 6.26, "transverse_sound_speed_km_per_s": 3.06, "mean_sound_speed_km_per_s": 3.44, "debye_temperature_K": 457, "minimum_lattice_thermal_conductivity_W_per_m_K": 1.4}, "ground_state": {"method": "r²SCAN", "program": "dft", "energy_above_hull_meV_per_atom": 32, "magnetic_order": "none"}, "notes_on_the_results": {"notes": ["The crystal is so anisotropic that its polycrystal's shear modulus, and what follows from that, is only a rough guide."]}, "run_times": {"this_property": ["r²SCAN relaxation in a fixed cell for the elastic constants, 2 runs (12 atoms, 128 k-points, 6 steps): 13 to 21 s each on 16 vCPUs (AMD EPYC).", "r²SCAN relaxation in a fixed cell for the elastic constants, 3 runs (12 atoms, 128 k-points): from 12 s (1 step) to 31 s (5 steps) on 4 vCPUs (AMD EPYC), summing to 74 s.", "Together these used 14 vCPU-minutes."]}}